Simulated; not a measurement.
{"formula": "C14H8Cl2CuO4", "space_group": "P2_1/c", "property": "Bader charges", "method": {"name": "r²SCAN+rVV10, with Bader's analysis of the density", "program": "our DFT code", "known_error": "In our tests on over 100 crystals, our DFT code's and VASP's mean charges of an element differed by 0.01 e in the median, and by about 0.3 e at most, in perchlorates, where our DFT code's match a calculation with all the electrons."}, "notes": ["Sites are numbered by element in the order of the structure's list, and are given only where an element's atoms differ by 0.05 e or more.", "A Bader charge is not an oxidation state: in a salt it's usually smaller, and in an alloy it also counts how the atoms share the space.", "Our own script averages the atoms' charges, and gives any maximum of the density on a bond between two like atoms of a non-metal or metalloid to those atoms.", "The remaining notes are on the crystal's structure and ground state.", "r²SCAN binds monovalent Cu in oxides too weakly against divalent Cu and the metal, by about 0.1 eV for each Cu atom in our test against measurement. So it makes Cu₂O unstable against CuO and Cu, though the real one is stable. r²SCAN binds monovalent Cu in halides too weakly against divalent Cu and the metal, by 0.3 to 0.5 eV for each Cu atom in our tests against measurement. So it makes the real CuCl, CuBr and CuI unstable, and halides with less Cu too stable.", "Without a U, the gap in r²SCAN+rVV10 of a compound with moments on an open d shell can be several times too narrow.", "r²SCAN+rVV10 can choose the wrong magnetic order, or give one to a crystal that really has none."], "values": {"mean_charges_e": {"Cu": 1.23, "H": 0.09, "C": 0.23, "O": -1.19, "Cl": -0.25}, "charges_of_unlike_sites_e": {"H1": 0.12, "H2": 0.09, "H3": 0.07, "H4": 0.1, "C1": 0.86, "C2": -0.01, "C3": 0.76, "C4": 0.0, "C5": -0.03, "C6": 0.05, "C7": 0.0}, "mean_basin_volumes_Å3": {"Cu": 11.2, "H": 6.1, "C": 9.3, "O": 14.3, "Cl": 29.7}}, "structure": {"cell": {"a": 13.704, "b": 3.746, "c": 12.273, "beta": 103.59}, "sites": [["Cu", "2a", 0, 0, 0], ["H", "4e", 0.1018, -0.0012, 0.735], ["H", "4e", 0.2497, 0.2089, 0.2466], ["H", "4e", 0.2693, 0.6732, 0.1377], ["H", "4e", 0.4067, 0.6834, 0.5474], ["C", "4e", 0.0968, 0.0732, 0.8199], ["C", "4e", 0.1766, 0.2185, 0.3838], ["C", "4e", 0.18, 0.1108, 0.4965], ["C", "4e", 0.2552, 0.1272, 0.3325], ["C", "4e", 0.2656, 0.5851, 0.0528], ["C", "4e", 0.3366, 0.56, 0.8912], ["C", "4e", 0.3423, 0.666, 0.0022], ["O", "4e", 0.0216, 0.5362, 0.3515], ["O", "4e", 0.1102, 0.1806, 0.5488], ["Cl", "4e", 0.4326, 0.6796, 0.8275]], "relaxed_in": "r²SCAN+rVV10", "starting_structure": "a measured one from the Crystallography Open Database"}, "ground_state": {"method": "r²SCAN+rVV10", "program": "our DFT code", "energy_above_hull_meV_per_atom": 288, "magnetic_order": "antiferromagnetic"}, "run_times": {"this_property": ["Our DFT code, r²SCAN+rVV10 single point with Bader charges (58 atoms, 60 k-points, spin-polarised): 1.9 min on 16 vCPUs (Intel Xeon)."]}}